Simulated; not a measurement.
{"formula": "Fe2NiAl3", "space_group": "Pmmm", "property": "relaxed structure and formation energy", "method": {"name": "r²SCAN", "program": "dft", "known_error": "On magnetic metals in our tests, it missed measured formation enthalpies by 0.08 eV per atom and volumes by 2% on average. Its competing phases and elements may have used any of our builds. Put on one zero, their energies agreed within 0.13 meV per atom in nine of ten, but about one magnetic run in fifty ended in another state."}, "notes": ["A learned potential took the relaxation's first steps, and DFT finished it. No distortion of lower symmetry was looked for, except any that an order of spins or orbitals brings, so the crystal may be unstable against one.", "The hull is built from a list of measured and predicted phases of these elements, in the same method. Most of those were relaxed by a learned potential and then loosely by DFT, which in a few left the potential's cell as it was.", "In our tests the cohesive energies of 22 transition metals missed by 0.4 eV per atom on average, and a compound carries its elements' errors in proportion.", "The states at the Fermi level are averaged over about 0.1 eV.", "A label such as Al1 counts that element's sites, in the structure's order.", "The formation energy is relative to ferromagnetic bcc Fe, ferromagnetic fcc Ni and fcc Al.", "r²SCAN puts the magnetic metals Cr, Fe and Co too low in energy beside many of their compounds, so one that has been made can seem unstable, most of all where that element is among its competing phases. In our tests, the formation energies of CoSb, Co₂P, Zr₂Co, HfCo₂, FeGe, FeSi and Cr₃Si lay about 0.1 to 0.2 eV per atom above measured ones, but those of Pt's alloys with Cr or Fe (CrPt₃, FePt, FePt₃ and Fe₃Pt) lay about as far below.", "r²SCAN can give a metal moments that are too large, or that the real one lacks, and can choose the wrong order."], "caution": "Some of these results are doubtful; see the notes after them.", "values": {"formation_energy_eV_per_atom": -0.361, "energy_above_hull_meV_per_atom": 44, "cohesive_energy_eV_per_atom": 4.49, "band_gap_eV": 0.0, "states_at_fermi_level_per_eV_per_atom": 0.39, "unenhanced_sommerfeld_coefficient_mJ_per_K2_per_mol_of_atoms": 0.92, "density_g_per_cm3": 5.61, "volume_Å3_per_atom": 12.41, "magnetic_order": "antiferromagnetic", "kind_of_order_is_decided_in_this_method": true, "net_moment_μB_per_formula_unit": 0.0, "dimensions_of_bonding": 3, "is_polar": false, "nearest_neighbours_Å": {"Ni–Al": 2.48, "Fe–Al": 2.56}, "neighbours": {"Fe": "8 Al (4 at 2.56 and 4 at 2.57 Å) and 4 Fe (2 at 2.71 and 2 at 2.89 Å)", "Ni": "8 Al at 2.48 Å and 4 Ni (2 at 2.71 and 2 at 2.89 Å)", "Al1": "8 Fe at 2.57 Å and 4 Al (2 at 2.71 and 2 at 2.89 Å)", "Al2": "4 Ni at 2.48 Å, 4 Fe at 2.56 Å and 4 Al (2 at 2.71 and 2 at 2.89 Å)"}, "shortest_distances_of_other_pairs_Å": {"Fe–Ni": 3.11}, "lowest_mixture_of_other_formulas": [{"formula": "Ni2Al3", "space_group": "P-3m1", "share_of_atoms": 0.417, "formation_energy_eV_per_atom": -0.64, "structure_is_from": "the Materials Project"}, {"formula": "Fe2Al", "space_group": "P-3m1", "share_of_atoms": 0.35, "formation_energy_eV_per_atom": -0.227, "structure_is_from": "Alexandria"}, {"formula": "Fe3Al4", "space_group": "C2/m", "share_of_atoms": 0.233, "formation_energy_eV_per_atom": -0.251, "structure_is_by_analogy": true}], "energy_above_that_mixture_meV_per_atom": 44}, "structure": {"cell": {"a": 2.711, "b": 2.888, "c": 9.512}, "sites": [["Fe", "2q", 0, 0, 0.3273], ["Ni", "1a", 0, 0, 0], ["Al", "1h", 0.5, 0.5, 0.5], ["Al", "2t", 0.5, 0.5, 0.1566]], "relaxed_in": "r²SCAN", "before_relaxation": {"source": "a calculated one from the Alexandria database", "space_group": "P4/mmm", "cell": {"a": 2.891, "c": 8.531}, "sites": [["Fe", "2g", 0, 0, 0.3327], ["Ni", "1a", 0, 0, 0], ["Al", "1d", 0.5, 0.5, 0.5], ["Al", "2h", 0.5, 0.5, 0.1723]]}}, "notes_on_the_results": {"notes": ["The crystal's relaxation began in space group P4/mmm with 6 atoms in the primitive cell, and didn't keep that symmetry.", "No other structure of this formula was found to lie lower.", "Against the structure on which the magnetic orders were first compared, the lowest one's relaxation strains the crystal by up to 3.3%."]}, "run_times": {"relaxation_and_ground_state": ["The learned potential PET-OMat, first guess at the structure, which DFT may not use (6 atoms): 11 s on 4 vCPUs (Intel Xeon).", "r²SCAN single point, 41 runs: from 5 s (6 atoms, 432 k-points, light settings) to 63 s (12 atoms, 288 k-points, spin-polarised, light settings) on 4 vCPUs, summing to 14 min.", "r²SCAN single point, 5 runs (12 atoms, spin-polarised): from 7 s to 23 s (both of those: 588 k-points) on 16 vCPUs, summing to 73 s.", "r²SCAN relaxation, 2 runs (6 atoms, 486 k-points, spin-polarised): 12 s (2 steps) and 29 s (5 steps) on 4 vCPUs.", "r²SCAN relaxation, 12 runs (spin-polarised): from 10 s (6 atoms, 486 k-points, 8 steps) to 62 s (12 atoms, 270 k-points, 11 steps) on 16 vCPUs, summing to 4.4 min.", "r²SCAN single point, 3 runs (spin-polarised, light settings): from 29 s (12 atoms, 200 k-points) to 1.9 min (12 atoms, 288 k-points) on 4 vCPUs (Intel Xeon), summing to 3.8 min.", "r²SCAN single point (12 atoms, 576 k-points, spin-polarised): 13 s on 16 vCPUs (AMD EPYC).", "r²SCAN relaxation, 2 runs (12 atoms, 243 k-points, spin-polarised): 39 s (8 steps) and 56 s (7 steps) on 16 vCPUs.", "r²SCAN single point with band energies (12 atoms, 576 k-points, bands at 273 k-points, spin-polarised): 25 s on 16 vCPUs (AMD EPYC).", "Together these used 3.3 vCPU-hours."]}}